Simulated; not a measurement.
{"material": "amorphous Nb₀.₆Ti₀.₄O₂.₃ on 4H-SiC", "family": "amorphous insulators on GaN and silicon carbide", "design": {"channel": "4H-SiC", "host": "Nb", "guest": "Ti", "share": 0.4, "nitrogen": 0}, "what": "one periodic stack of amorphous Nb₀.₆Ti₀.₄O₂.₃ and 4H-SiC(0001), with two interfaces", "formula": "Nb18Ti12C120H24O81Si120", "method": "Quenched from the melt with the learned potential PET-MAD, and partly relaxed in r²SCAN with the channel's inner planes held. The barriers use this stack's line-up, HSE06 edges for the channel, and dielectric-dependent PBE0 edges for the vibrating glass. The channel is two mirrored halves, whose backs are capped with hydrogen and face each other across a gap.", "check_against_measurements": {"summary": "Barriers for holes were compared with 18 photoemission values from three groups, mostly of simple oxides on GaN. A change of insulator within one group's values was 0.63 eV off, against 1.03 eV for predicting no change, but among the metal oxides alone it was hardly better than predicting no change. Barriers for electrons failed the same check (1.6 eV off, no better than no change), and oxynitrides, the interface's own dipole and the other properties are unchecked.", "properties": {"barrier for holes": {"bar": "missed, with an error in a change of 0.63 eV, where 0.5 was allowed and predicting no change gives 1.03", "least_change_taken_as_resolved": "0.65 eV"}}, "failed": {"barrier for electrons": "an error in a change of 1.63 eV, against a bar of 0.50 and 1.60 for predicting no change"}}, "known_limit": "Against 12 measured cases on GaN and SiC, ten of this method's conduction edges were within about 0.8 eV, as often high as low. MgO's was about 3 eV too low, and that of an oxide of Al and Ti 1.5 eV too high. So a change in the barrier for electrons between insulators was no better than predicting none.", "caveats": ["By our own rule, a cell is partly crystallised if its cations' strongest Bragg peak is over half a perfect crystal's. Glassy ones have 0.15 to 0.4 of it, and some lie between.", "The hybrid's gaps of these glasses can miss those of real films by about 2 eV either way. Silica's is 9.9 eV against a measured 8.9 (Afanas'ev and Stesmans, 2000), and MgO's barriers on GaN are 2.3 eV for holes and 0.1 for electrons, against a measured 1.2 and 2.8 (Supardan and colleagues, 2019)."], "quench_ps": 13.8, "partly_crystallised": false, "strongest_bragg_peak_of_the_cations": 0.465, "barriers_ev": {"electrons": -0.578, "holes": 2.315}, "r2scan_gap_at_one_k_point_ev": 1.53, "largest_force_left_ev_angstrom": 0.13, "structure_from_learned_potential": {"lattice_angstrom": [[9.228, 5.328, 0.0], [-9.228, 5.328, 0.0], [0.0, 0.0, 48.195]], "sites_fractional": [["Si", 0.998, 0.5003, 0.5691], ["Si", 0.1656, 0.8403, 0.5691], ["Si", 0.9987, 0.0044, 0.5679], ["Si", 0.168, 0.3365, 0.5681], ["Si", 0.3318, 0.6665, 0.5695], ["Si", 0.329, 0.1687, 0.5686], ["Si", 0.4988, 0.5033, 0.5685], ["Si", 0.6694, 0.8388, 0.5688], ["Si", 0.4966, 0.0067, 0.5691], ["Si", 0.6674, 0.3405, 0.5685], ["Si", 0.8346, 0.67, 0.5681], ["Si", 0.8316, 0.1663, 0.5693], ["C", 0.1653, 0.6698, 0.5572], ["C", 0.3308, 0.0032, 0.555], ["C", 0.1649, 0.1695, 0.555], ["C", 0.3331, 0.5027, 0.5549], ["C", 0.4988, 0.837, 0.5571], ["C", 0.4984, 0.3356, 0.5561], ["C", 0.6669, 0.6691, 0.556], ["C", 0.8333, 0.0032, 0.5546], ["C", 0.6665, 0.1713, 0.5564], ["C", 0.8347, 0.5037, 0.555], ["C", 0.9988, 0.837, 0.5554], ["C", 0.9994, 0.3351, 0.5563], ["Si", 0.1664, 0.6672, 0.5171], ["Si", 0.3328, 0.0004, 0.5163], ["Si", 0.1663, 0.167, 0.5162], ["Si", 0.3333, 0.5004, 0.5163], ["Si", 0.4996, 0.834, 0.5171], ["Si", 0.4995, 0.3335, 0.5166], ["Si", 0.6667, 0.6671, 0.5166], ["Si", 0.8334, 0.0006, 0.5162], ["Si", 0.6666, 0.1674, 0.5169], ["Si", 0.8338, 0.5006, 0.5162], ["Si", 0.9998, 0.834, 0.5164], ["Si", 0.9997, 0.3335, 0.5168], ["C", 0.1667, 0.5, 0.5034], ["C", 0.3333, 0.8333, 0.5034], ["C", 0.1667, 1.0, 0.5034], ["C", 0.3333, 0.3333, 0.5034], ["C", 0.5, 0.6667, 0.5034], ["C", 0.5, 0.1667, 0.5034], ["C", 0.6667, 0.5, 0.5034], ["C", 0.8333, 0.8333, 0.5034], ["C", 0.6667, 1.0, 0.5034], ["C", 0.8333, 0.3333, 0.5034], ["C", 0.0, 0.6667, 0.5034], ["C", 0.0, 0.1667, 0.5034], ["Si", 0.1667, 0.5, 0.4641], ["Si", 0.3333, 0.8333, 0.4641], ["Si", 0.1667, 1.0, 0.4641], ["Si", 0.3333, 0.3333, 0.4641], ["Si", 0.5, 0.6667, 0.4641], ["Si", 0.5, 0.1667, 0.4641], ["Si", 0.6667, 0.5, 0.4641], ["Si", 0.8333, 0.8333, 0.4641], ["Si", 0.6667, 1.0, 0.4641], ["Si", 0.8333, 0.3333, 0.4641], ["Si", 0.0, 0.6667, 0.4641], ["Si", 0.0, 0.1667, 0.4641], ["C", 0.1667, 0.6667, 0.451], ["C", 0.3333, 0.0, 0.451], ["C", 0.1667, 0.1667, 0.451], ["C", 0.3333, 0.5, 0.451], ["C", 0.5, 0.8333, 0.451], ["C", 0.5, 0.3333, 0.451], ["C", 0.6667, 0.6667, 0.451], ["C", 0.8333, 0.0, 0.451], ["C", 0.6667, 0.1667, 0.451], ["C", 0.8333, 0.5, 0.451], ["C", 0.0, 0.8333, 0.451], ["C", 0.0, 0.3333, 0.451], ["Si", 0.1667, 0.6667, 0.4119], ["Si", 0.3333, 0.0, 0.4119], ["Si", 0.1667, 0.1667, 0.4119], ["Si", 0.3333, 0.5, 0.4119], ["Si", 0.5, 0.8333, 0.4119], ["Si", 0.5, 0.3333, 0.4119], ["Si", 0.6667, 0.6667, 0.4119], ["Si", 0.8333, 0.0, 0.4119], ["Si", 0.6667, 0.1667, 0.4119], ["Si", 0.8333, 0.5, 0.4119], ["Si", 0.0, 0.8333, 0.4119], ["Si", 0.0, 0.3333, 0.4119], ["C", 1.0, 0.5, 0.3989], ["C", 0.1667, 0.8333, 0.3989], ["C", 0.0, 0.0, 0.3989], ["C", 0.1667, 0.3333, 0.3989], ["C", 0.3333, 0.6667, 0.3989], ["C", 0.3333, 0.1667, 0.3989], ["C", 0.5, 0.5, 0.3989], ["C", 0.6667, 0.8333, 0.3989], ["C", 0.5, 1.0, 0.3989], ["C", 0.6667, 0.3333, 0.3989], ["C", 0.8333, 0.6667, 0.3989], ["C", 0.8333, 0.1667, 0.3989], ["Si", 1.0, 0.5, 0.3596], ["Si", 0.1667, 0.8333, 0.3596], ["Si", 0.0, 0.0, 0.3596], ["Si", 0.1667, 0.3333, 0.3596], ["Si", 0.3333, 0.6667, 0.3596], ["Si", 0.3333, 0.1667, 0.3596], ["Si", 0.5, 0.5, 0.3596], ["Si", 0.6667, 0.8333, 0.3596], ["Si", 0.5, 1.0, 0.3596], ["Si", 0.6667, 0.3333, 0.3596], ["Si", 0.8333, 0.6667, 0.3596], ["Si", 0.8333, 0.1667, 0.3596], ["C", 0.1667, 0.6667, 0.3466], ["C", 0.3333, 0.0, 0.3466], ["C", 0.1667, 0.1667, 0.3466], ["C", 0.3333, 0.5, 0.3466], ["C", 0.5, 0.8333, 0.3466], ["C", 0.5, 0.3333, 0.3466], ["C", 0.6667, 0.6667, 0.3466], ["C", 0.8333, 0.0, 0.3466], ["C", 0.6667, 0.1667, 0.3466], ["C", 0.8333, 0.5, 0.3466], ["C", 0.0, 0.8333, 0.3466], ["C", 0.0, 0.3333, 0.3466], ["H", 0.1667, 0.6667, 0.3244], ["H", 0.3333, 0.0, 0.3244], ["H", 0.1667, 0.1667, 0.3244], ["H", 0.3333, 0.5, 0.3244], ["H", 0.5, 0.8333, 0.3244], ["H", 0.5, 0.3333, 0.3244], ["H", 0.6667, 0.6667, 0.3244], ["H", 0.8333, 0.0, 0.3244], ["H", 0.6667, 0.1667, 0.3244], ["H", 0.8333, 0.5, 0.3244], ["H", 0.0, 0.8333, 0.3244], ["H", 0.0, 0.3333, 0.3244], ["Si", 0.9994, 0.503, 1.0], ["Si", 0.171, 0.8368, 0.9994], ["Si", 0.0022, 0.0044, 0.0002], ["Si", 0.1693, 0.3352, 0.9996], ["Si", 0.3339, 0.6649, 0.9993], ["Si", 0.3313, 0.1659, 0.9995], ["Si", 0.5013, 0.5041, 0.9993], ["Si", 0.6686, 0.834, 0.0004], ["Si", 0.5003, 0.0051, 0.999], ["Si", 0.6694, 0.3357, 0.9994], ["Si", 0.8333, 0.6671, 0.0008], ["Si", 0.8294, 0.1669, 0.999], ["C", 0.1684, 0.6684, 0.0124], ["C", 0.3348, 0.002, 0.0133], ["C", 0.1679, 0.1694, 0.0136], ["C", 0.3343, 0.5007, 0.0133], ["C", 0.5002, 0.8361, 0.0116], ["C", 0.5006, 0.3351, 0.0116], ["C", 0.6673, 0.6676, 0.0137], ["C", 0.8339, 0.0026, 0.0128], ["C", 0.6657, 0.1683, 0.0131], ["C", 0.8332, 0.5012, 0.0137], ["C", 0.002, 0.8353, 0.0123], ["C", 0.9998, 0.334, 0.0117], ["Si", 0.1671, 0.6671, 0.0518], ["Si", 0.3338, 0.0004, 0.0521], ["Si", 0.1671, 0.1674, 0.0522], ["Si", 0.3335, 0.4999, 0.0521], ["Si", 0.4998, 0.834, 0.0516], ["Si", 0.5001, 0.3337, 0.0515], ["Si", 0.6665, 0.6665, 0.0524], ["Si", 0.8334, 0.0007, 0.052], ["Si", 0.6662, 0.1668, 0.052], ["Si", 0.833, 0.4999, 0.0524], ["Si", 0.0006, 0.8338, 0.0519], ["Si", 0.9999, 0.3332, 0.0516], ["C", 0.1667, 0.5, 0.0652], ["C", 0.3333, 0.8333, 0.0652], ["C", 0.1667, 1.0, 0.0652], ["C", 0.3333, 0.3333, 0.0652], ["C", 0.5, 0.6667, 0.0652], ["C", 0.5, 0.1667, 0.0652], ["C", 0.6667, 0.5, 0.0652], ["C", 0.8333, 0.8333, 0.0652], ["C", 0.6667, 1.0, 0.0652], ["C", 0.8333, 0.3333, 0.0652], ["C", 0.0, 0.6667, 0.0652], ["C", 0.0, 0.1667, 0.0652], ["Si", 0.1667, 0.5, 0.1045], ["Si", 0.3333, 0.8333, 0.1045], ["Si", 0.1667, 1.0, 0.1045], ["Si", 0.3333, 0.3333, 0.1045], ["Si", 0.5, 0.6667, 0.1045], ["Si", 0.5, 0.1667, 0.1045], ["Si", 0.6667, 0.5, 0.1045], ["Si", 0.8333, 0.8333, 0.1045], ["Si", 0.6667, 1.0, 0.1045], ["Si", 0.8333, 0.3333, 0.1045], ["Si", 0.0, 0.6667, 0.1045], ["Si", 0.0, 0.1667, 0.1045], ["C", 0.1667, 0.6667, 0.1176], ["C", 0.3333, 0.0, 0.1176], ["C", 0.1667, 0.1667, 0.1176], ["C", 0.3333, 0.5, 0.1176], ["C", 0.5, 0.8333, 0.1176], ["C", 0.5, 0.3333, 0.1176], ["C", 0.6667, 0.6667, 0.1176], ["C", 0.8333, 0.0, 0.1176], ["C", 0.6667, 0.1667, 0.1176], ["C", 0.8333, 0.5, 0.1176], ["C", 0.0, 0.8333, 0.1176], ["C", 0.0, 0.3333, 0.1176], ["Si", 0.1667, 0.6667, 0.1567], ["Si", 0.3333, 0.0, 0.1567], ["Si", 0.1667, 0.1667, 0.1567], ["Si", 0.3333, 0.5, 0.1567], ["Si", 0.5, 0.8333, 0.1567], ["Si", 0.5, 0.3333, 0.1567], ["Si", 0.6667, 0.6667, 0.1567], ["Si", 0.8333, 0.0, 0.1567], ["Si", 0.6667, 0.1667, 0.1567], ["Si", 0.8333, 0.5, 0.1567], ["Si", 0.0, 0.8333, 0.1567], ["Si", 0.0, 0.3333, 0.1567], ["C", 1.0, 0.5, 0.1697], ["C", 0.1667, 0.8333, 0.1697], ["C", 0.0, 0.0, 0.1697], ["C", 0.1667, 0.3333, 0.1697], ["C", 0.3333, 0.6667, 0.1697], ["C", 0.3333, 0.1667, 0.1697], ["C", 0.5, 0.5, 0.1697], ["C", 0.6667, 0.8333, 0.1697], ["C", 0.5, 1.0, 0.1697], ["C", 0.6667, 0.3333, 0.1697], ["C", 0.8333, 0.6667, 0.1697], ["C", 0.8333, 0.1667, 0.1697], ["Si", 1.0, 0.5, 0.209], ["Si", 0.1667, 0.8333, 0.209], ["Si", 0.0, 0.0, 0.209], ["Si", 0.1667, 0.3333, 0.209], ["Si", 0.3333, 0.6667, 0.209], ["Si", 0.3333, 0.1667, 0.209], ["Si", 0.5, 0.5, 0.209], ["Si", 0.6667, 0.8333, 0.209], ["Si", 0.5, 1.0, 0.209], ["Si", 0.6667, 0.3333, 0.209], ["Si", 0.8333, 0.6667, 0.209], ["Si", 0.8333, 0.1667, 0.209], ["C", 0.1667, 0.6667, 0.2221], ["C", 0.3333, 0.0, 0.2221], ["C", 0.1667, 0.1667, 0.2221], ["C", 0.3333, 0.5, 0.2221], ["C", 0.5, 0.8333, 0.2221], ["C", 0.5, 0.3333, 0.2221], ["C", 0.6667, 0.6667, 0.2221], ["C", 0.8333, 0.0, 0.2221], ["C", 0.6667, 0.1667, 0.2221], ["C", 0.8333, 0.5, 0.2221], ["C", 0.0, 0.8333, 0.2221], ["C", 0.0, 0.3333, 0.2221], ["H", 0.1667, 0.6667, 0.2443], ["H", 0.3333, 0.0, 0.2443], ["H", 0.1667, 0.1667, 0.2443], ["H", 0.3333, 0.5, 0.2443], ["H", 0.5, 0.8333, 0.2443], ["H", 0.5, 0.3333, 0.2443], ["H", 0.6667, 0.6667, 0.2443], ["H", 0.8333, 0.0, 0.2443], ["H", 0.6667, 0.1667, 0.2443], ["H", 0.8333, 0.5, 0.2443], ["H", 0.0, 0.8333, 0.2443], ["H", 0.0, 0.3333, 0.2443], ["O", 0.4631, 0.1962, 0.65], ["O", 0.011, 0.6133, 0.9139], ["O", 0.6891, 0.8537, 0.602], ["Ti", 0.4696, 0.8549, 0.6625], ["O", 0.1649, 0.0225, 0.6451], ["Nb", 0.0017, 0.8486, 0.6311], ["O", 0.5068, 0.4328, 0.8824], ["O", 0.1818, 0.962, 0.7172], ["O", 0.6855, 0.3379, 0.9653], ["O", 0.2139, 0.534, 0.9166], ["O", 0.3527, 0.4998, 0.71], ["O", 0.1829, 0.1395, 0.7601], ["Ti", 0.363, 0.5206, 0.6252], ["O", 0.7146, 0.0155, 0.7403], ["O", 0.3123, 0.1628, 0.6024], ["O", 0.7614, 0.6521, 0.8624], ["Ti", 0.6767, 0.1681, 0.9398], ["Ti", 0.1582, 0.1984, 0.6308], ["O", 0.3806, 0.6672, 0.8744], ["O", 0.1545, 0.7116, 0.7118], ["O", 0.1932, 0.8521, 0.9656], ["O", 0.3935, 0.2546, 0.7041], ["O", 0.3134, 0.1479, 0.966], ["O", 0.2009, 0.3672, 0.8453], ["O", 0.797, 0.3307, 0.9197], ["O", 0.9779, 0.9554, 0.8669], ["O", 0.7224, 0.552, 0.9216], ["O", 0.982, 0.8185, 0.814], ["Nb", 0.8257, 0.0116, 0.8941], ["O", 0.5143, 0.6328, 0.9172], ["O", 0.4922, 0.5093, 0.6026], ["O", 0.582, 0.7508, 0.7741], ["O", 0.9028, 0.8984, 0.7623], ["O", 0.6644, 0.7397, 0.7156], ["Nb", 0.1988, 0.5639, 0.7052], ["O", 0.685, 0.3739, 0.6021], ["O", 0.3065, 0.8474, 0.9118], ["O", 0.1831, 0.3372, 0.9653], ["O", 0.6758, 0.8227, 0.9669], ["O", 0.3311, 0.876, 0.6469], ["Nb", 0.2147, 0.1441, 0.7215], ["O", 0.1618, 0.861, 0.6028], ["O", 0.8503, 0.6713, 0.6026], ["O", 0.105, 0.1022, 0.815], ["O", 0.4938, 0.5979, 0.8378], ["O", 0.5829, 0.5058, 0.6768], ["Ti", 0.3525, 0.0371, 0.6272], ["O", 0.8101, 0.8447, 0.9174], ["Ti", 0.002, 0.2695, 0.6865], ["O", 0.6995, 0.0531, 0.913], ["Ti", 0.334, 0.5122, 0.9406], ["O", 0.8177, 0.1806, 0.6949], ["O", 0.1015, 0.7761, 0.8696], ["O", 0.2932, 0.3514, 0.6482], ["O", 0.4999, 0.0246, 0.9643], ["O", 0.3103, 0.3301, 0.923], ["O", 0.9801, 0.4876, 0.6038], ["Nb", 0.3808, 0.6844, 0.7842], ["O", 0.9865, 0.5108, 0.9666], ["O", 0.2842, 0.5049, 0.7972], ["O", 0.6551, 0.962, 0.6494], ["O", 0.2025, 0.0459, 0.9197], ["Nb", 0.8517, 0.5028, 0.9383], ["O", 0.6522, 0.2935, 0.7122], ["O", 0.8031, 0.1609, 0.9654], ["O", 0.1248, 0.5627, 0.8583], ["O", 0.0647, 0.392, 0.7209], ["O", 0.0727, 0.1571, 0.7021], ["Nb", 0.2868, 0.5729, 0.8411], ["O", 0.5272, 0.0316, 0.6846], ["Nb", 0.0722, 0.9665, 0.7852], ["O", 0.6804, 0.8481, 0.8732], ["O", 0.9948, 0.1739, 0.6489], ["Nb", 0.9534, 0.7845, 0.8534], ["Nb", 0.6299, 0.1091, 0.7152], ["O", 0.3244, 0.6414, 0.6031], ["Ti", 0.1359, 0.1563, 0.9413], ["O", 0.1826, 0.3401, 0.6022], ["Nb", 0.1827, 0.6641, 0.8946], ["Nb", 0.8415, 0.4992, 0.6268], ["Ti", 0.2582, 0.8592, 0.738], ["Nb", 0.5708, 0.638, 0.8726], ["O", 0.181, 0.8885, 0.7713], ["O", 0.8267, 0.1496, 0.6027], ["O", 0.0123, 0.0224, 0.9667], ["Ti", 0.8017, 0.0005, 0.6273], ["O", 0.3325, 0.6439, 0.9657], ["O", 0.479, 0.026, 0.6023], ["O", 0.7507, 0.388, 0.6574], ["O", 0.8597, 0.8721, 0.646], ["O", 0.9637, 0.6741, 0.648], ["O", 0.3508, 0.7539, 0.817], ["Nb", 0.3208, 0.9912, 0.9378], ["Ti", 0.3967, 0.2642, 0.8994], ["O", 0.9283, 0.1543, 0.8649], ["O", 0.5047, 0.5222, 0.9653], ["Nb", 0.6871, 0.6949, 0.9397], ["O", 0.487, 0.1644, 0.9193], ["O", 0.0029, 0.1307, 0.9164], ["Ti", 0.5047, 0.6214, 0.691], ["O", 0.2898, 0.7039, 0.7534], ["O", 0.12, 0.4726, 0.6717], ["O", 0.9985, 0.0091, 0.6023], ["O", 0.8233, 0.6561, 0.9667], ["Nb", 0.1067, 0.1687, 0.8518], ["O", 0.2634, 0.1757, 0.8704], ["Nb", 0.5612, 0.324, 0.679], ["O", 0.463, 0.659, 0.6526], ["O", 0.4208, 0.7504, 0.6958], ["O", 0.448, 0.9992, 0.7372], ["Nb", 0.7206, 0.851, 0.7472]]}, "structure_after_r2scan": {"lattice_angstrom": [[9.228, 5.328, 0.0], [-9.228, 5.328, 0.0], [0.0, 0.0, 48.195]], "sites_fractional": [["Si", 0.9977, 0.4974, 0.5689], ["Si", 0.1658, 0.8371, 0.569], ["Si", 0.9979, 0.001, 0.5679], ["Si", 0.1676, 0.3335, 0.568], ["Si", 0.3317, 0.6633, 0.5696], ["Si", 0.3288, 0.1657, 0.5686], ["Si", 0.4989, 0.5006, 0.5681], ["Si", 0.6691, 0.8357, 0.5686], ["Si", 0.4964, 0.0034, 0.5689], ["Si", 0.6667, 0.3374, 0.5685], ["Si", 0.834, 0.6669, 0.5681], ["Si", 0.8313, 0.1632, 0.5693], ["C", 0.1654, 0.6672, 0.5573], ["C", 0.3308, 0.0008, 0.555], ["C", 0.1646, 0.1666, 0.5551], ["C", 0.3329, 0.5001, 0.5549], ["C", 0.4986, 0.8343, 0.5572], ["C", 0.4979, 0.3328, 0.5561], ["C", 0.6668, 0.6667, 0.556], ["C", 0.8329, 0.0005, 0.5547], ["C", 0.6664, 0.1687, 0.5566], ["C", 0.8342, 0.5011, 0.5551], ["C", 0.9987, 0.8341, 0.5556], ["C", 0.999, 0.3324, 0.5564], ["Si", 0.1664, 0.6667, 0.517], ["Si", 0.3327, 0.0001, 0.5163], ["Si", 0.1662, 0.1665, 0.5162], ["Si", 0.3332, 0.4999, 0.5162], ["Si", 0.4995, 0.8334, 0.5171], ["Si", 0.4993, 0.3328, 0.5166], ["Si", 0.6668, 0.6666, 0.5165], ["Si", 0.8334, 0.0002, 0.5161], ["Si", 0.6666, 0.167, 0.5168], ["Si", 0.8337, 0.5002, 0.5162], ["Si", 0.9997, 0.8335, 0.5164], ["Si", 0.9997, 0.3329, 0.5167], ["C", 0.1667, 0.5, 0.5034], ["C", 0.3333, 0.8333, 0.5034], ["C", 0.1667, 1.0, 0.5034], ["C", 0.3333, 0.3333, 0.5034], ["C", 0.5, 0.6667, 0.5034], ["C", 0.5, 0.1667, 0.5034], ["C", 0.6667, 0.5, 0.5034], ["C", 0.8333, 0.8333, 0.5034], ["C", 0.6667, 1.0, 0.5034], ["C", 0.8333, 0.3333, 0.5034], ["C", 0.0, 0.6667, 0.5034], ["C", 0.0, 0.1667, 0.5034], ["Si", 0.1667, 0.5, 0.4641], ["Si", 0.3333, 0.8333, 0.4641], ["Si", 0.1667, 1.0, 0.4641], ["Si", 0.3333, 0.3333, 0.4641], ["Si", 0.5, 0.6667, 0.4641], ["Si", 0.5, 0.1667, 0.4641], ["Si", 0.6667, 0.5, 0.4641], ["Si", 0.8333, 0.8333, 0.4641], ["Si", 0.6667, 1.0, 0.4641], ["Si", 0.8333, 0.3333, 0.4641], ["Si", 0.0, 0.6667, 0.4641], ["Si", 0.0, 0.1667, 0.4641], ["C", 0.1667, 0.6667, 0.451], ["C", 0.3333, 0.0, 0.451], ["C", 0.1667, 0.1667, 0.451], ["C", 0.3333, 0.5, 0.451], ["C", 0.5, 0.8333, 0.451], ["C", 0.5, 0.3333, 0.451], ["C", 0.6667, 0.6667, 0.451], ["C", 0.8333, 0.0, 0.451], ["C", 0.6667, 0.1667, 0.451], ["C", 0.8333, 0.5, 0.451], ["C", 0.0, 0.8333, 0.451], ["C", 0.0, 0.3333, 0.451], ["Si", 0.1667, 0.6667, 0.4119], ["Si", 0.3333, 0.0, 0.4119], ["Si", 0.1667, 0.1667, 0.4119], ["Si", 0.3333, 0.5, 0.4119], ["Si", 0.5, 0.8333, 0.4119], ["Si", 0.5, 0.3333, 0.4119], ["Si", 0.6667, 0.6667, 0.4119], ["Si", 0.8333, 0.0, 0.4119], ["Si", 0.6667, 0.1667, 0.4119], ["Si", 0.8333, 0.5, 0.4119], ["Si", 0.0, 0.8333, 0.4119], ["Si", 0.0, 0.3333, 0.4119], ["C", 1.0, 0.5, 0.3989], ["C", 0.1667, 0.8333, 0.3989], ["C", 0.0, 0.0, 0.3989], ["C", 0.1667, 0.3333, 0.3989], ["C", 0.3333, 0.6667, 0.3989], ["C", 0.3333, 0.1667, 0.3989], ["C", 0.5, 0.5, 0.3989], ["C", 0.6667, 0.8333, 0.3989], ["C", 0.5, 1.0, 0.3989], ["C", 0.6667, 0.3333, 0.3989], ["C", 0.8333, 0.6667, 0.3989], ["C", 0.8333, 0.1667, 0.3989], ["Si", 1.0, 0.5, 0.3596], ["Si", 0.1667, 0.8333, 0.3596], ["Si", 0.0, 0.0, 0.3596], ["Si", 0.1667, 0.3333, 0.3596], ["Si", 0.3333, 0.6667, 0.3596], ["Si", 0.3333, 0.1667, 0.3596], ["Si", 0.5, 0.5, 0.3596], ["Si", 0.6667, 0.8333, 0.3596], ["Si", 0.5, 1.0, 0.3596], ["Si", 0.6667, 0.3333, 0.3596], ["Si", 0.8333, 0.6667, 0.3596], ["Si", 0.8333, 0.1667, 0.3596], ["C", 0.1667, 0.6667, 0.3466], ["C", 0.3333, 0.0, 0.3466], ["C", 0.1667, 0.1667, 0.3466], ["C", 0.3333, 0.5, 0.3466], ["C", 0.5, 0.8333, 0.3466], ["C", 0.5, 0.3333, 0.3466], ["C", 0.6667, 0.6667, 0.3466], ["C", 0.8333, 0.0, 0.3466], ["C", 0.6667, 0.1667, 0.3466], ["C", 0.8333, 0.5, 0.3466], ["C", 0.0, 0.8333, 0.3466], ["C", 0.0, 0.3333, 0.3466], ["H", 0.1667, 0.6667, 0.3244], ["H", 0.3333, 0.0, 0.3244], ["H", 0.1667, 0.1667, 0.3244], ["H", 0.3333, 0.5, 0.3244], ["H", 0.5, 0.8333, 0.3244], ["H", 0.5, 0.3333, 0.3244], ["H", 0.6667, 0.6667, 0.3244], ["H", 0.8333, 0.0, 0.3244], ["H", 0.6667, 0.1667, 0.3244], ["H", 0.8333, 0.5, 0.3244], ["H", 0.0, 0.8333, 0.3244], ["H", 0.0, 0.3333, 0.3244], ["Si", 0.9994, 0.501, 0.0003], ["Si", 0.1707, 0.834, 0.9999], ["Si", 0.002, 0.002, 0.0005], ["Si", 0.1693, 0.3325, 0.9999], ["Si", 0.3337, 0.6619, 0.9994], ["Si", 0.331, 0.163, 0.9996], ["Si", 0.5016, 0.5015, 0.9997], ["Si", 0.6688, 0.8316, 0.0006], ["Si", 0.5002, 0.0021, 0.9995], ["Si", 0.6693, 0.3331, 0.9995], ["Si", 0.8334, 0.6646, 0.0011], ["Si", 0.8294, 0.1643, 0.9994], ["C", 0.1687, 0.6662, 0.0125], ["C", 0.3348, 0.9998, 0.0134], ["C", 0.168, 0.1672, 0.0136], ["C", 0.3342, 0.4983, 0.0134], ["C", 0.5002, 0.8334, 0.0115], ["C", 0.5005, 0.3325, 0.0114], ["C", 0.6675, 0.6655, 0.0138], ["C", 0.8337, 0.0003, 0.0128], ["C", 0.6657, 0.1661, 0.0132], ["C", 0.833, 0.4989, 0.0138], ["C", 0.0019, 0.8332, 0.0123], ["C", 0.0, 0.332, 0.0116], ["Si", 0.1672, 0.6666, 0.0519], ["Si", 0.3338, 0.0001, 0.0522], ["Si", 0.1671, 0.167, 0.0523], ["Si", 0.3334, 0.4994, 0.0522], ["Si", 0.4997, 0.8334, 0.0517], ["Si", 0.5, 0.3331, 0.0516], ["Si", 0.6665, 0.666, 0.0525], ["Si", 0.8334, 0.0003, 0.0521], ["Si", 0.6662, 0.1665, 0.0522], ["Si", 0.8328, 0.4994, 0.0525], ["Si", 0.0005, 0.8333, 0.052], ["Si", 0.9999, 0.3327, 0.0517], ["C", 0.1667, 0.5, 0.0652], ["C", 0.3333, 0.8333, 0.0652], ["C", 0.1667, 1.0, 0.0652], ["C", 0.3333, 0.3333, 0.0652], ["C", 0.5, 0.6667, 0.0652], ["C", 0.5, 0.1667, 0.0652], ["C", 0.6667, 0.5, 0.0652], ["C", 0.8333, 0.8333, 0.0652], ["C", 0.6667, 1.0, 0.0652], ["C", 0.8333, 0.3333, 0.0652], ["C", 0.0, 0.6667, 0.0652], ["C", 0.0, 0.1667, 0.0652], ["Si", 0.1667, 0.5, 0.1045], ["Si", 0.3333, 0.8333, 0.1045], ["Si", 0.1667, 1.0, 0.1045], ["Si", 0.3333, 0.3333, 0.1045], ["Si", 0.5, 0.6667, 0.1045], ["Si", 0.5, 0.1667, 0.1045], ["Si", 0.6667, 0.5, 0.1045], ["Si", 0.8333, 0.8333, 0.1045], ["Si", 0.6667, 1.0, 0.1045], ["Si", 0.8333, 0.3333, 0.1045], ["Si", 0.0, 0.6667, 0.1045], ["Si", 0.0, 0.1667, 0.1045], ["C", 0.1667, 0.6667, 0.1176], ["C", 0.3333, 0.0, 0.1176], ["C", 0.1667, 0.1667, 0.1176], ["C", 0.3333, 0.5, 0.1176], ["C", 0.5, 0.8333, 0.1176], ["C", 0.5, 0.3333, 0.1176], ["C", 0.6667, 0.6667, 0.1176], ["C", 0.8333, 0.0, 0.1176], ["C", 0.6667, 0.1667, 0.1176], ["C", 0.8333, 0.5, 0.1176], ["C", 0.0, 0.8333, 0.1176], ["C", 0.0, 0.3333, 0.1176], ["Si", 0.1667, 0.6667, 0.1567], ["Si", 0.3333, 0.0, 0.1567], ["Si", 0.1667, 0.1667, 0.1567], ["Si", 0.3333, 0.5, 0.1567], ["Si", 0.5, 0.8333, 0.1567], ["Si", 0.5, 0.3333, 0.1567], ["Si", 0.6667, 0.6667, 0.1567], ["Si", 0.8333, 0.0, 0.1567], ["Si", 0.6667, 0.1667, 0.1567], ["Si", 0.8333, 0.5, 0.1567], ["Si", 0.0, 0.8333, 0.1567], ["Si", 0.0, 0.3333, 0.1567], ["C", 1.0, 0.5, 0.1697], ["C", 0.1667, 0.8333, 0.1697], ["C", 0.0, 0.0, 0.1697], ["C", 0.1667, 0.3333, 0.1697], ["C", 0.3333, 0.6667, 0.1697], ["C", 0.3333, 0.1667, 0.1697], ["C", 0.5, 0.5, 0.1697], ["C", 0.6667, 0.8333, 0.1697], ["C", 0.5, 1.0, 0.1697], ["C", 0.6667, 0.3333, 0.1697], ["C", 0.8333, 0.6667, 0.1697], ["C", 0.8333, 0.1667, 0.1697], ["Si", 1.0, 0.5, 0.209], ["Si", 0.1667, 0.8333, 0.209], ["Si", 0.0, 0.0, 0.209], ["Si", 0.1667, 0.3333, 0.209], ["Si", 0.3333, 0.6667, 0.209], ["Si", 0.3333, 0.1667, 0.209], ["Si", 0.5, 0.5, 0.209], ["Si", 0.6667, 0.8333, 0.209], ["Si", 0.5, 1.0, 0.209], ["Si", 0.6667, 0.3333, 0.209], ["Si", 0.8333, 0.6667, 0.209], ["Si", 0.8333, 0.1667, 0.209], ["C", 0.1667, 0.6667, 0.2221], ["C", 0.3333, 0.0, 0.2221], ["C", 0.1667, 0.1667, 0.2221], ["C", 0.3333, 0.5, 0.2221], ["C", 0.5, 0.8333, 0.2221], ["C", 0.5, 0.3333, 0.2221], ["C", 0.6667, 0.6667, 0.2221], ["C", 0.8333, 0.0, 0.2221], ["C", 0.6667, 0.1667, 0.2221], ["C", 0.8333, 0.5, 0.2221], ["C", 0.0, 0.8333, 0.2221], ["C", 0.0, 0.3333, 0.2221], ["H", 0.1667, 0.6667, 0.2443], ["H", 0.3333, 0.0, 0.2443], ["H", 0.1667, 0.1667, 0.2443], ["H", 0.3333, 0.5, 0.2443], ["H", 0.5, 0.8333, 0.2443], ["H", 0.5, 0.3333, 0.2443], ["H", 0.6667, 0.6667, 0.2443], ["H", 0.8333, 0.0, 0.2443], ["H", 0.6667, 0.1667, 0.2443], ["H", 0.8333, 0.5, 0.2443], ["H", 0.0, 0.8333, 0.2443], ["H", 0.0, 0.3333, 0.2443], ["O", 0.4606, 0.1771, 0.6509], ["O", 0.0137, 0.6047, 0.9146], ["O", 0.6902, 0.8467, 0.6019], ["Ti", 0.4678, 0.8369, 0.6614], ["O", 0.1631, 0.0119, 0.6451], ["Nb", 0.9979, 0.8386, 0.6311], ["O", 0.5088, 0.4212, 0.8832], ["O", 0.1918, 0.9413, 0.7164], ["O", 0.6861, 0.3333, 0.9653], ["O", 0.2131, 0.521, 0.9168], ["O", 0.357, 0.4822, 0.7102], ["O", 0.19, 0.1154, 0.7594], ["Ti", 0.3613, 0.5103, 0.6242], ["O", 0.7161, 0.9937, 0.741], ["O", 0.3107, 0.1563, 0.6027], ["O", 0.7616, 0.6405, 0.8627], ["Ti", 0.6782, 0.1612, 0.9401], ["Ti", 0.1615, 0.1886, 0.6298], ["O", 0.3814, 0.6542, 0.8746], ["O", 0.1494, 0.6832, 0.7125], ["O", 0.1928, 0.8466, 0.966], ["O", 0.3995, 0.2382, 0.7049], ["O", 0.3122, 0.1424, 0.966], ["O", 0.1993, 0.3505, 0.8443], ["O", 0.7984, 0.3241, 0.92], ["O", 0.9791, 0.9396, 0.8659], ["O", 0.7248, 0.5477, 0.9217], ["O", 0.9852, 0.7977, 0.8135], ["Nb", 0.8304, 0.0042, 0.8945], ["O", 0.5158, 0.625, 0.9174], ["O", 0.4933, 0.503, 0.6023], ["O", 0.5854, 0.7249, 0.7734], ["O", 0.9073, 0.8789, 0.7623], ["O", 0.6663, 0.7231, 0.7148], ["Nb", 0.1987, 0.539, 0.7063], ["O", 0.6823, 0.3668, 0.6023], ["O", 0.3065, 0.8361, 0.9126], ["O", 0.1857, 0.332, 0.9654], ["O", 0.6761, 0.8183, 0.967], ["O", 0.3302, 0.8636, 0.6471], ["Nb", 0.2193, 0.1218, 0.7209], ["O", 0.1634, 0.8563, 0.603], ["O", 0.8498, 0.666, 0.6028], ["O", 0.1113, 0.0807, 0.8145], ["O", 0.4927, 0.5827, 0.8383], ["O", 0.5796, 0.4855, 0.6763], ["Ti", 0.3481, 0.0219, 0.6267], ["O", 0.8137, 0.8384, 0.9179], ["Ti", 0.003, 0.2451, 0.6865], ["O", 0.7041, 0.0467, 0.913], ["Ti", 0.3366, 0.5057, 0.9414], ["O", 0.8178, 0.154, 0.6953], ["O", 0.1002, 0.7577, 0.8691], ["O", 0.2953, 0.3412, 0.6476], ["O", 0.4991, 0.0196, 0.9645], ["O", 0.3133, 0.3217, 0.9234], ["O", 0.9811, 0.484, 0.6038], ["Nb", 0.3822, 0.6541, 0.7833], ["O", 0.9867, 0.5077, 0.9669], ["O", 0.2873, 0.4761, 0.7961], ["O", 0.6506, 0.9529, 0.6481], ["O", 0.2038, 0.0376, 0.9202], ["Nb", 0.8504, 0.495, 0.9389], ["O", 0.6554, 0.2731, 0.7119], ["O", 0.803, 0.1552, 0.9656], ["O", 0.1279, 0.5472, 0.859], ["O", 0.0665, 0.3655, 0.7217], ["O", 0.075, 0.1329, 0.7016], ["Nb", 0.2883, 0.5575, 0.8413], ["O", 0.5268, 0.0088, 0.6854], ["Nb", 0.0767, 0.9444, 0.7848], ["O", 0.6818, 0.8355, 0.8739], ["O", 0.9958, 0.1601, 0.6486], ["Nb", 0.9529, 0.7673, 0.8529], ["Nb", 0.6316, 0.0881, 0.7154], ["O", 0.3254, 0.6363, 0.6032], ["Ti", 0.1399, 0.1501, 0.942], ["O", 0.183, 0.3349, 0.6022], ["Nb", 0.1832, 0.652, 0.8954], ["Nb", 0.8404, 0.4915, 0.6261], ["Ti", 0.2617, 0.8345, 0.7377], ["Nb", 0.5716, 0.628, 0.8734], ["O", 0.1825, 0.8623, 0.7708], ["O", 0.8274, 0.1444, 0.6028], ["O", 0.0128, 0.0186, 0.9669], ["Ti", 0.8021, 0.9937, 0.6267], ["O", 0.3331, 0.6384, 0.9657], ["O", 0.4778, 0.018, 0.6023], ["O", 0.754, 0.3765, 0.657], ["O", 0.8572, 0.8632, 0.6462], ["O", 0.9631, 0.6657, 0.648], ["O", 0.3482, 0.7279, 0.8152], ["Nb", 0.3204, 0.9811, 0.9385], ["Ti", 0.3978, 0.2534, 0.9], ["O", 0.9318, 0.1404, 0.8644], ["O", 0.506, 0.5184, 0.9655], ["Nb", 0.689, 0.69, 0.9405], ["O", 0.4876, 0.155, 0.9198], ["O", 0.0054, 0.1215, 0.9163], ["Ti", 0.5049, 0.605, 0.6904], ["O", 0.2911, 0.6733, 0.7522], ["O", 0.1215, 0.448, 0.6727], ["O", 0.9969, 0.0027, 0.6025], ["O", 0.8234, 0.6517, 0.9669], ["Nb", 0.1094, 0.1528, 0.8509], ["O", 0.2624, 0.1633, 0.8708], ["Nb", 0.5656, 0.3071, 0.6788], ["O", 0.4645, 0.6457, 0.6521], ["O", 0.4172, 0.7296, 0.6951], ["O", 0.4523, 0.9746, 0.7383], ["Nb", 0.7244, 0.8304, 0.7468]]}, "definitions": "The barrier for holes is the channel's valence edge less the insulator's, and that for electrons is the insulator's conduction edge less the channel's. By our own rule, the glass's valence edge passes over one filled level for every 20 anions, which in oxides usually puts it 0.2 to 0.7 eV under the highest, and with nitrogen can put it further. Its conduction edge passes over up to as many empty levels that are spread over fewer than ten atoms.", "run_times": ["r²SCAN and HSE06 on the channel's crystal (8 atoms): 8 s on 16 vCPUs (Intel Xeon).", "melt, quench and vibrations of the glass with PET-MAD, 6 runs (99 atoms): 2,162 to 2,311 s each on 4 vCPUs (AMD EPYC).", "r²SCAN relaxation of the glass in the DFT code, 6 runs (99 atoms): 244 to 879 s each on 16 vCPUs (Intel Xeon).", "levels of the glass in the DFT code, once with HSE06 and twice with dielectric-dependent PBE0, 6 runs (99 atoms): 373 to 665 s each on 16 vCPUs (Intel Xeon).", "melt and quench of the insulator on the channel with PET-MAD, 10 runs (279 atoms): 1,101 to 1,541 s each on 16 vCPUs (AMD EPYC).", "r²SCAN relaxation of the stack in the DFT code, 10 runs (375 atoms): 203 to 591 s each on 16 vCPUs (Intel Xeon)."]}